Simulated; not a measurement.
{"step": "Sc(Me-amd)2* → Sc(CH3NC(CH3)NCH2)(Me-amd)* + H*", "abbreviations": {"Me-amd": "N,N'-dimethylacetamidinate, C4H9N2"}, "face": "ScSi(010)", "about": "Part of a network of reactions for the thermal atomic layer deposition of ScSi on itself. The slab was cut from the crystal at rev-vdW-DF2's lattice (a = 3.975, b = 9.870, c = 3.658 Å), and is 7.6 Å thick, with its lowest 50% of atoms held and Sc and Si outermost. In rev-vdW-DF2 it had the lowest surface energy of 26 endings of 9 low-index faces that aren't polar, each in its smallest cell, at chemical potentials midway between those of the film's equilibria with its two neighbouring solids. In rev-vdW-DF2's tests of this slab with Cl, CO and an adatom, a finer k-mesh than the energies' moved an energy of adsorption by up to 0.01 eV (0.6%), a wider cell (where the site was the same) by 0.007 eV (0.3%), and more held layers by 0.02 eV (1.1%), where the percentages are of those energies' mean size. Its low work function can bring the program's warning of density in the vacuum, but 7.5 Å more vacuum moved the energies of HN(CH₃)₂, CH₃ and Br by at most 0.001 eV (0.1% of their binding).", "method": "Plane-wave PAW DFT in our DFT code. rev-vdW-DF2 made the structures and vibrations, from starts that learned potentials proposed, and r²SCAN+rVV10, optB88-vdW and RPBE are single points on those structures. optB88-vdW is close kin to rev-vdW-DF2, so their agreement shows little, and RPBE has no dispersion, so it binds large fragments too weakly. A star marks what is adsorbed. Each fragment is alone in its cell on a clean face, where a film that grows is crowded and rough. Energies are electronic, with no zero-point energy unless they say so. The slab is Sc44Si44, with its lowest 44 atoms held, in a cell of 1.60 nm² by 25 Å, with a dipole correction. Its k-mesh is 2×2 shifted for structures and 2×2 shifted for energies, which are extrapolated from a Gaussian smearing of 0.2 eV. Each energy had a search for lower electronic states. rev-vdW-DF2's also tested for a magnet, and the other methods have spin only where it found one. Wavenumbers are with the slab held still, so by the reduced mass the stretch of a bond to one of its atoms is too low, by up to about half where that atom is much the lighter. Reactants and products are each at their lowest found, and apart, from runs that aren't among those timed here. Atoms count as bonded within 1.22 times the sum of their covalent radii plus 0.1 Å, and hollows of different stacking aren't told apart.", "search": "The learned potential PET-MAD began 18 scans and 40 guesses with the bonds half made, and refined the lowest, which it also tried at 24 other places. Another learned potential climbed from 32 copies of the lowest tops. DFT tried 4 of the lowest paths, and a lower one may exist. Moves between sites and conformers are taken to be faster than the step. One calculator jumped between all these structures, which is the likely cause of any warning on its trajectory's energy.", "known_errors": ["Against 15 barriers of small molecules on Ru, Rh, Ir and NiAl, derived from measurements (three are those of functionals that match molecular beams, one of them RPBE), the mean absolute error was 0.41 eV (46% of the mean size) in rev-vdW-DF2, 0.50 (55%) in r²SCAN+rVV10, 0.35 (39%) in optB88-vdW and 0.16 (18%) in RPBE. On average rev-vdW-DF2 put the 7 from the gas 0.56 eV (77%) too low, the 5 splittings on the surface 0.29 eV (31%) too low and the 3 recombinations 0.28 eV (22%) too high. In rev-vdW-DF2, 29 differences between them of over 0.2 eV (0.87 on average) were 58% off, and 86% had the right sign. So rev-vdW-DF2 missed our pass mark (0.2 eV and 25%, with differences under 50% off and 85% right in sign). RPBE met it. Trends between faces are barely tested. No measured case had a halogen, a precursor or a large ligand, or was on Mo or a silicide.", "In all 26 whole reactions that were checked against tabulated enthalpies (of metal halides, carbonyls and RuO₄), all four methods put the way from the gaseous precursor to the film too far uphill, by a mean 1.6 to 1.9 eV a molecule (47% to 57% of the mean size). Their spread doesn't show this error, and how it's shared among the steps is unknown.", "A random 162 steps were searched again on PET-MAD alone, about three times as hard and from another seed. In rev-vdW-DF2 its top was over 0.1 eV lower (about 14% of a typical barrier) in 24, and that much higher in 11. Only 10 of the lower ones were converged saddles that lead to the products, and those were at most 0.5 eV lower.", "As a test of the program alone, VASP made r²SCAN+rVV10 single points on the same structures for 1099 steps of smaller fragments without spin. Its barriers differed from our DFT code's by a mean 0.004 eV (0.6% of their mean size), and by at most 0.03."], "outcome": "The top is a saddle that was converged on DFT's forces, with a negative curvature along its mode. DFT relaxations from its two sides gave the structures before and after it. Those could stop at 0.05 eV/Å, so either may be a shelf and no true minimum.", "top_above_the_reactants_eV": {"rev-vdW-DF2": 0.97, "r²SCAN+rVV10": 1.01, "optB88-vdW": 1.0, "RPBE": 1.08, "range": "0.11 eV, 11% of their mean size (0.04 eV without RPBE)"}, "reaction_energy_eV": {"rev-vdW-DF2": 0.05, "r²SCAN+rVV10": 0.01, "optB88-vdW": -0.01, "RPBE": 0.06, "range": "0.07 eV, of values near zero (0.06 eV without RPBE)", "signs": "too near zero to tell"}, "rates": {"about": "By transition-state theory, at kT/h over the highest in free energy of the top and the two sides, with no tunnelling, diffusion or count of equivalent paths. Where two fragments meet, a constant is per site, and is to be multiplied by both coverages. The adsorbate's atoms vibrate harmonically on a rigid slab, with imaginary modes and those under 50 cm⁻¹ raised to that, which understates the entropy of what is loosely bound.", "°C": [200, 300, 400], "forward": {"rev-vdW-DF2_zero_point_change_to_the_top_eV": -0.19, "rev-vdW-DF2_prefactor_over_the_top_at_300_°C_per_s": "2.1e+12", "log10_rate_constant_per_s": {"rev-vdW-DF2": [4.0, 5.5, 6.6], "r²SCAN+rVV10": [3.6, 5.2, 6.3], "optB88-vdW": [3.7, 5.3, 6.4], "RPBE": [2.9, 4.5, 5.8], "range": [1.1, 1.0, 0.8], "range_without_RPBE": [0.4, 0.3, 0.3]}}, "backward": {"rev-vdW-DF2_zero_point_change_to_the_top_eV": -0.02, "rev-vdW-DF2_prefactor_over_the_top_at_300_°C_per_s": "5.9e+12", "log10_rate_constant_per_s": {"rev-vdW-DF2": [3.1, 4.8, 6.1], "r²SCAN+rVV10": [2.3, 4.2, 5.5], "optB88-vdW": [2.2, 4.1, 5.4], "RPBE": [2.1, 4.0, 5.3], "range": [1.0, 0.8, 0.8], "range_without_RPBE": [0.9, 0.7, 0.7]}}}, "in_rev-vdW-DF2": {"apart": {"Sc(Me-amd)2*": "Sc to 4 Sc and 1 Si; N to 1 Sc (×4)", "Sc(CH3NC(CH3)NCH2)(Me-amd)*": "Sc to 4 Sc and 1 Si; C to 1 Sc; N to 1 Sc (×4)", "H*": "H to 2 Sc"}, "along_the_path": {"before": {"eV_against_the_top_on_the_structures_mesh": -0.98, "parting_C28–H29_Å": 1.11, "bonded": "Sc to 4 Sc and 1 Si; N to 1 Sc (×4)"}, "top": {"eV_against_the_top_on_the_structures_mesh": 0.0, "parting_C28–H29_Å": 1.68, "bonded": "Sc to 4 Sc and 1 Si; N to 1 Sc (×4); C to 1 Sc; H to 1 Sc"}, "after": {"eV_against_the_top_on_the_structures_mesh": -0.41, "parting_C28–H29_Å": 2.62, "bonded": "Sc to 4 Sc and 1 Si; N to 1 Sc (×4); C to 1 Sc; H to 2 Sc and 1 Si"}}, "at_the_top": {"bonds_to_the_slab_Å": {"Sc1–Si(s)": [2.62], "Sc1–Sc(s)": [3.29, 3.3, 3.31, 3.33], "N6–Sc(s)": [2.15], "N12–Sc(s)": [2.15], "N21–Sc(s)": [2.27], "N27–Sc(s)": [2.36], "C28–Sc(s)": [2.38], "H29–Sc(s)": [1.98]}, "own_bonds_Å": {"Sc1–N6": 2.28, "C2–N6": 1.46, "Sc1–C7": 2.24, "N6–C7": 1.41, "C7–C8": 1.5, "Sc1–N12": 2.28, "C7–N12": 1.41, "N12–C13": 1.47, "Sc1–N21": 2.29, "C17–N21": 1.47, "Sc1–C22": 2.54, "N21–C22": 1.38, "C22–C23": 1.49, "Sc1–N27": 2.21, "C22–N27": 1.35, "N27–C28": 1.4}, "bader_charge_e": -1.38, "bader_charges_e": {"Sc1": 1.54, "C2": 0.31, "N6": -1.22, "C7": 0.49, "C8": 0.03, "N12": -1.23, "C13": 0.3, "C17": 0.3, "N21": -1.23, "C22": 0.83, "C23": 0.01, "N27": -1.32, "C28": 0.19}, "work_function_eV": {"clean": 2.94, "with_it": 2.64}, "d_band_centre_of_the_bonded_atoms_when_clean_eV": 1.38, "largest_move_of_a_slab_atom_Å": 0.2, "wavenumbers_cm-1": "1005i 54 70 73 84 96 106 119 129 141 153 162 175 177 185 213 219 234 248 270 276 283 314 323 336 349 358 368 375 438 454 474 487 531 572 575 717 723 769 917 921 942 978 987 1012 1045 1074 1077 1080 1088 1114 1118 1141 1144 1179 1242 1278 1299 1315 1340 1347 1377 1392 1396 1402 1404 1406 1411 1427 1431 1432 1437 1444 1447 1450 1457 2806 2810 2820 2852 2870 2878 2881 2932 2932 2935 2940 2961 2991 3007 3036 3044 3055", "structure_Å": "Sc1 0.00 0.00 2.07; C2 0.82 2.99 3.01; H3 0.44 3.92 3.45; H4 1.66 3.26 2.33; H5 1.27 2.37 3.82; N6 -0.20 2.27 2.25; C7 -1.19 1.64 3.02; C8 -1.66 2.27 4.31; H9 -2.31 3.15 4.09; H10 -2.24 1.58 4.92; H11 -0.82 2.63 4.92; N12 -2.09 0.89 2.24; C13 -3.06 0.09 3.01; H14 -3.83 0.72 3.50; H15 -3.58 -0.60 2.32; H16 -2.58 -0.54 3.78; C17 3.22 0.01 3.10; H18 3.47 0.95 2.59; H19 4.15 -0.59 3.17; H20 2.89 0.27 4.13; N21 2.17 -0.67 2.33; C22 1.61 -1.80 2.87; C23 2.30 -2.66 3.88; H24 2.85 -3.47 3.35; H25 1.58 -3.14 4.55; H26 3.02 -2.10 4.47; N27 0.41 -2.16 2.34; C28 -0.13 -3.45 2.41; H29 0.23 -4.40 1.07; H30 0.37 -4.18 3.06; H31 -1.22 -3.46 2.52; Si(s) -0.02 0.00 -0.55; Sc(s) 0.23 2.68 0.18; Sc(s) 2.60 -0.53 0.11; Sc(s) -2.65 0.59 0.19; Sc(s) -0.25 -2.71 0.15"}}, "notes": ["Whatever has over nine atoms other than H is in a wider cell than the rest. Each energy is taken against its own cell's clean slab."], "run_times": ["a search for a fragment's poses with the learned potential PET-MAD (119 atoms): 1,227 s on 16 vCPUs (Intel Xeon).", "a search for a step's saddles with the learned potential PET-MAD (119 atoms): 1,167 s on 16 vCPUs (AMD EPYC).", "rev-vdW-DF2 search for a saddle and its ends in our DFT code, with the learned potential PET-MAD choosing the steps, 2 runs (119 atoms): 759 to 1,889 s each on 16 vCPUs (AMD EPYC).", "rev-vdW-DF2 relaxation of a slab in our DFT code (88 atoms): 95 s on 16 vCPUs (Intel Xeon).", "rev-vdW-DF2 single point on a slab in our DFT code, with a search for lower electronic states, 3 runs (88 to 119 atoms): 84 to 279 s each on 16 vCPUs (AMD EPYC, Intel Xeon).", "r²SCAN+rVV10 single point on a slab in our DFT code, with a search for lower electronic states, 2 runs (88 to 119 atoms): 126 to 413 s each on 16 vCPUs (AMD EPYC, Intel Xeon).", "optB88-vdW single point on a slab in our DFT code, with a search for lower electronic states, 2 runs (88 to 119 atoms): 48 to 103 s each on 16 vCPUs (Intel Xeon).", "RPBE single point on a slab in our DFT code, with a search for lower electronic states, 2 runs (88 to 119 atoms): 28 to 42 s each on 16 vCPUs (AMD EPYC).", "searches for saddles and their ends with a learned potential, and not DFT (119 atoms): 32 s on one shared H100.", "rev-vdW-DF2 force constants of an adsorbate by finite differences in our DFT code, 6 runs (119 atoms): 664 to 1,657 s each on 16 vCPUs (AMD EPYC, Intel Xeon)."]}